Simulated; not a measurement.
{"formula": "Be3Al2Si6O18", "space_group": "P6/mcc", "property": "the elastic constants, and the bulk, shear and Young's moduli, in a hybrid", "method": {"name": "small strains in a hybrid, starting from the crystal as relaxed in r²SCANh", "program": "dft", "run_in": "r²SCANh", "as_run": ["The DFT code strained the relaxed crystal in r²SCANh. Its stresses are corrected for a coarse k-mesh by runs of r²SCAN."], "in_general": "The crystal is strained slightly along each independent direction, in the hybrid that relaxed it and its own magnetic order. Each cell's atoms are relaxed on a coarse k-mesh, and r²SCAN's change of stress on a fine one corrects for that, except in a magnetic or correlated insulator, or where a strain nearly closes r²SCAN's gap. The moduli are Hill's means at 0 K. The DFT code relaxes the crystal and each strained cell's atoms, and gives the stresses. Our own scripts combine them and fit the constants."}, "notes": ["The DFT code strained the relaxed crystal in r²SCANh. Its stresses are corrected for a coarse k-mesh by runs of r²SCAN."], "values": {"bulk_modulus_in_GPa": 190, "shear_modulus_in_GPa": 81, "Young's_modulus_in_GPa": 212}, "structure": {"cell": {"a": 9.194, "c": 9.193}, "sites": [["Be", "6f", 0.5, 0, 0.25], ["Al", "4c", "1/3", "2/3", 0.25], ["Si", "12l", 0.1158, 0.3882, 0], ["O", "12l", 0.0738, 0.7632, 0], ["O", "24m", 0.1453, 0.4991, 0.1453]], "relaxed_in": "r²SCANh", "starting_structure": "a measured one from the Crystallography Open Database"}, "notes_on_the_results": {"notes": ["Elastic constants in GPa (atoms relaxed under strains of about 1%, x along a and y in the plane of a and b): C₁₁ = 320, C₁₂ = 136, C₁₃ = 127, C₃₃ = 296, C₄₄ = 67.2.", "A polycrystal, by Hill's mean: bulk modulus 190 GPa, shear modulus 80.8 GPa, Young's modulus 212 GPa, Poisson's ratio 0.31.", "Held at the hybrid's lattice and not its own, and with its atoms relaxed, r²SCAN gives a bulk modulus of 191 GPa and a shear modulus of 79.0 GPa."]}, "run_times": {"this_calculation": ["r²SCAN relaxation in a fixed cell for the elastic constants, 5 runs (58 atoms, 4×4×4 k-mesh): from 57 s (6 steps) to 3.2 min (7 steps) on 16 vCPUs, summing to 9.8 min.", "r²SCANh relaxation in a fixed cell for the elastic constants, 2 runs (58 atoms, 2×2×2 k-mesh, 3 steps): 2.9 min each on 16 vCPUs (AMD EPYC).", "r²SCANh relaxation in a fixed cell for the elastic constants, 2 runs (58 atoms, 2×2×2 k-mesh, 3 steps): 3.0 to 4.2 min each on 32 vCPUs.", "r²SCAN single point for the elastic constants, 4 runs (58 atoms, 2×2×2 k-mesh): 10 to 15 s each on 4 vCPUs (AMD EPYC), summing to 51 s.", "r²SCAN single point for the elastic constants, 4 runs (58 atoms, 4×4×4 k-mesh): 8 to 16 s each on 16 vCPUs (AMD EPYC), summing to 44 s.", "Together these used 8.2 vCPU-hours."]}}